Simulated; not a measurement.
{"defect": "interstitial O", "place": "0.8 Å into the Si from interface 2, the lower (001) face of Si under HfSiO₄", "stack": "HfSiO₄ on Si(001)", "series": ["interstitial O in a stack of HfSiO₄ on Si(001), by its depth at interface 2, the lower (001) face of Si under HfSiO₄"], "model": "The clean cell has 234 atoms and is 10.9 × 10.9 Å in the plane. It repeats 17 Å of Si and 16 Å of amorphous HfSiO₄, with no vacuum. The cell is a periodic stack of 17 Å of Si(001), at its own r²SCAN lattice in the plane, and 16 Å of amorphous HfSiO₄, of about 5.5 g/cm³. The channel's two faces have 24 Si–O and 4 Si–H bonds, and 2 Si–Si between their own atoms. The film has just enough oxygen to close every shell. The learned potentials NEP89 and PET-MAD melted the film and cooled it over about 160 ps, with restraints that kept the faces' chosen bonds, the layers and a small dipole, and kept it from crystallising. It was chosen from several such quenches for a clean gap and a weak field in the channel, in r²SCAN. r²SCAN made and undid 24 defects in it, to let it settle, and relaxed its atoms and its period. A real interface has many local structures, and this is only one model.", "method": "Plane-wave PAW DFT in our DFT code, with waves that fade out about a cutoff of 510 eV and end at 561, the one k-point (¼, ¼, ¼) and 0.01 eV of Gaussian smearing. The meta-GGA r²SCAN and the screened hybrid HSE06 each relaxed all the atoms, at a fixed lattice. The learned potential PET-MAD, which knows no charge, relaxed 78 starts near this site and proposed 15 forms. Rough neutral single points, and then the relaxed states' orbitals, suggested which charges could be stable with the Fermi level between about -1.6 and 2.6 eV on HSE06's scale below. No charge past ±4 was tried, nor past ±2 in a cell that differs from the clean one only by an O atom or an added H. r²SCAN relaxed the likeliest forms, and some that were built by rule, with the charge +1, 0, −1 or −2. In each charge that it held, it also relaxed any new form among the lowest two that another learned potential found from those forms and 32 or more distortions. That search had two rounds, whose starts and forms are counted together, repeats included. The second had more and other distortions, and handed up to twice as many forms to r²SCAN. Where the added atom had taken a like atom's site, the atoms were numbered anew so that the interstitial comes last, if that centred the model of the images better or let a lower form at the same place count. HSE06 relaxed the lowest of them and further starts, with the charge +1, 0, −1 or −2. Each charge's lowest state was then solved again, in every functional, with a free spin and a search for lower electronic states. A charge counts only if it stays at the defect. Its periodic images are removed by this study's own solution of Komsa and Pasquarello's model, with a Gaussian charge and a fitted dipole between layers of calculated permittivity, lined up at the far atoms. As a check, HSE06 relaxed each state again in a cell of twice the area, without that search. A layer's band edges are calculated apart, in the same functional on a k-mesh, and lined up by the potential at its inner atoms. They are the bulk material's, and lack a thin layer's confinement, though a monolayer's are those of the lone sheet. A crystal's have r²SCAN's shift from spin–orbit coupling, which nothing else has, and a glass's lie in the tails of its bands. No energy has vibrations or temperature.", "known_errors": "Against 10 measured levels of dangling bonds at Si and SiC under SiO₂, HSE06 was 0.58 eV off on average (28% of the gap). That failed our check, as it did no better between like cases than predicting no change. On Si its +1/0 levels were on average 0.31 eV too low (28%), and its 0/−1 levels 0.13 eV too high (12%). On SiC those of a C adatom over a second-layer C, which may not be the measured centre, were 2.01 eV too high (62%). Against 46 measured levels of main-group defects in bulk crystals, placed in the middle of such stacks' channels, HSE06 gave a value for 43, and was 0.13 eV off on average (7% of the gap). That missed our marks, but beat predicting no change between like cases. Against 24 measured levels of transition metals placed likewise, HSE06 was 0.18 eV off on average (13% of the gap). That passed our check. Against 9 measured levels in insulators, which are less surely assigned, HSE06 gave a value for 7, and was 0.54 eV off on average (8% of the insulator's calculated gap), mostly too low. That missed our marks, but beat predicting no change between like cases. Against 36 measured valence offsets at insulators, HSE06 was 0.73 eV off on average (36% of their size), mostly too low. That missed our marks, but beat predicting no change between like cases. HSE06's isotropic hyperfine couplings were a median of 22% from 9 measured ones. That missed our marks, but beat predicting no change between like cases. A 4×4 k-mesh moved r²SCAN's formation energies of seven defects by up to 0.03 eV (about 1%) in a stack on Si that is 12 Å wide, and a Si vacancy's by 0.18 eV (about 5%) in one of 11 Å. The search for forms had one round unless the method says two, and it can miss a lower one, above all in a glass. After one round, a harder search put some charge over 0.1 eV lower in r²SCAN in 18 of 70 random defects, by 0.55 eV on average (19% of those formation energies) and up to 1.3. After two, a third round did so in 8 of 50 others, by 0.47 eV on average (23% of those formation energies) and up to 1.0. A state with fewer than two unpaired electrons had our DFT code's light search for lower electronic states, and its standard one lowered none of 180 such states. In 139 defects, VASP's r²SCAN levels on the same structures differed by 0.02 eV on average (0.8% of the first layer's HSE06 gap).", "notes": ["In HSE06's charge −1 the defect's rebonding has left Si16 short of a bond, about 5 Å away and 1.9 Å into the Si from interface 2, the lower (001) face of Si under HfSiO₄. In charge −1 an unpaired electron is centred there. A carrier on such an atom counts as staying at the defect, but the place given and the model of the images don't follow it there. ", "In charge −1 it lies 1.8 Å into the amorphous HfSiO₄ from interface 2, the lower (001) face of Si under HfSiO₄.", "In charge −2 it lies 4.0 Å into the amorphous HfSiO₄ from interface 2, the lower (001) face of Si under HfSiO₄.", "At a level outside the gap of Si, one of the two charges would in time give its carrier to those bands. It stays at the defect here, since this thin cell's gap is wider or its own atoms hold it."], "conventions": "Edges, levels and orbitals count from each functional's own valence edge of Si, where that layer comes nearest to the defect. A formation energy has the Fermi level there, and exchanges atoms with O₂ molecules. Atoms keep their numbers in the clean stack. The near atoms' places count from the defect's centre, with z across the layers. Each is at its periodic image nearest that, so a bond may cross the cell's edge. An IAO charge is an atom's charge in our DFT code's intrinsic atomic orbitals. A distortion includes any shift of whole layers against each other, which so small a cell can exaggerate.", "band_edges_eV": {"HSE06": {"Si": {"valence": 0.0, "conduction": 1.13}, "amorphous HfSiO₄": {"valence": -3.33, "conduction": 2.57}}, "HISS": {"Si": {"valence": 0.0, "conduction": 1.41}, "amorphous HfSiO₄": {"valence": -3.77, "conduction": 2.96}}, "TASK": {"Si": {"valence": 0.0, "conduction": 1.0}, "amorphous HfSiO₄": {"valence": -3.08, "conduction": 2.64}}, "r²SCAN": {"Si": {"valence": 0.0, "conduction": 0.76}, "amorphous HfSiO₄": {"valence": -2.79, "conduction": 1.96}}, "G₀W₀ from HSE06, in the bulk crystal, on HSE06's scale, with no like correction to the defect's levels": {"known_error": "G₀W₀'s edges aren't shown to be better than the hybrids'. It has no vertex terms or vibrations, its gap of Si is 1.41 eV, or 26% over the 1.12 measured at room temperature, and a start from r²SCAN made seven crystals' gaps 6 to 15% narrower.", "Si": {"valence": -0.55, "conduction": 0.86}}}, "lowest held charges as the Fermi level rises through the gap of Si": {"HSE06": ["0"], "HISS": ["0"], "TASK": ["0"], "r²SCAN": ["0"]}, "charge_transition_levels": [{"charges": "0/−1", "eV": {"HSE06": 2.57, "HISS": 2.89, "TASK": 2.25, "r²SCAN": 2.08}, "against Si": {"over the conduction edge": ["HSE06", "HISS", "TASK", "r²SCAN"]}, "in_HSE06": {"both_charges_can_be_the_lowest": false, "mass_weighted_distortion_angstrom_root_u": 13.1, "note": "The two charges differ in their bonds, so the distortion and any relaxation energy include that rebonding, which may have a barrier.", "from the edges of Si, eV": {"over_valence": 2.57, "under_conduction": -1.44}, "from the edges of amorphous HfSiO₄, eV": {"over_valence": 5.9, "under_conduction": 0.0}, "eV in a cell of twice the area": 2.61}}, {"charges": "0/−2", "eV": {"HSE06": 1.35, "HISS": 1.62, "TASK": 1.06, "r²SCAN": 1.01}, "against Si": {"over the conduction edge": ["HSE06", "HISS", "TASK", "r²SCAN"]}, "in_HSE06": {"both_charges_can_be_the_lowest": true, "mass_weighted_distortion_angstrom_root_u": 16.6, "note": "The two charges differ in their bonds, so the distortion and any relaxation energy include that rebonding, which may have a barrier.", "from the edges of Si, eV": {"over_valence": 1.35, "under_conduction": -0.23}, "from the edges of amorphous HfSiO₄, eV": {"over_valence": 4.68, "under_conduction": 1.22}, "eV in a cell of twice the area": 1.4}}, {"charges": "−1/−2", "eV": {"HSE06": 0.14, "HISS": 0.36, "TASK": -0.13, "r²SCAN": -0.07}, "against Si": {"in the gap": ["HSE06", "HISS"], "under the valence edge": ["TASK", "r²SCAN"]}, "in_HSE06": {"both_charges_can_be_the_lowest": false, "mass_weighted_distortion_angstrom_root_u": 13.3, "note": "The two charges differ in their bonds, so the distortion and any relaxation energy include that rebonding, which may have a barrier.", "from the edges of Si, eV": {"over_valence": 0.14, "under_conduction": 0.99}, "from the edges of amorphous HfSiO₄, eV": {"over_valence": 3.47, "under_conduction": 2.43}, "eV in a cell of twice the area": 0.2}}], "U = E(q+1) + E(q−1) − 2E(q), in eV, by q": {"−1": {"HSE06": -2.43, "HISS": -2.53, "TASK": -2.38, "r²SCAN": -2.15}}, "charge_states": [{"charge": "0", "formation_energy_eV": {"HSE06": -3.5, "HISS": -3.83, "r²SCAN": -3.66}, "in_HSE06": {"net_spin_moment_mu_B": 0, "atoms": [{"atom": "O235", "bonds_angstrom": {"Si1": 1.614, "Si16": 1.643}, "bond_angles_degrees": [133.3], "iao_charge": -0.91}, {"atom": "Si1", "bonds_angstrom": {"O119": 1.597, "O235": 1.614, "O118": 1.62, "Si9": 2.302}, "bond_angles_degrees": [105.7, 107.1, 108.4, 109.5, 111.9, 113.9], "iao_charge": 1.46, "iao_charge_in_the_clean_stack": 1.08}, {"atom": "Si16", "bonds_angstrom": {"O235": 1.643, "Si8": 2.322, "Si19": 2.342, "Si22": 2.354}, "bond_angles_degrees": [98.3, 101.8, 102.7, 111.5, 116.7, 126.5], "iao_charge": 0.56, "iao_charge_in_the_clean_stack": -0.11}], "new_bonds_angstrom": {"Si1–O235": 1.61, "Si16–O235": 1.64}, "broken_bonds_angstrom": {"Si1–Si16": 2.99}, "largest_move_of_a_host_atom_angstrom": {"within 5 Å": 0.68, "beyond": 0.23}, "included_correction_for_periodic_images_eV": 0.0, "near_atoms_angstrom": {"O235": [0.0, 0.0, 0.0], "Si1": [0.48, 1.49, -0.38], "Si16": [-1.01, -0.6, 1.15], "O119": [1.36, 1.34, -1.7], "O118": [-0.81, 2.41, -0.72], "Si8": [-2.77, -1.4, -0.15], "Si19": [0.43, -1.88, 2.48], "O122": [2.48, -1.46, -1.44], "H126": [-2.26, -1.77, -1.49], "Si9": [1.85, 2.39, 1.25], "Si22": [-2.21, 0.96, 2.43], "Hf230": [2.36, 0.14, -2.85], "Si4": [3.31, -1.99, -0.12], "Si11": [1.89, -3.22, 1.24], "Si6": [-1.97, 3.45, -0.23], "Si18": [3.23, 0.91, 2.39], "O234": [-0.83, 0.31, -4.03]}}, "change of HSE06's formation energy in a cell of twice the area, eV": -0.12, "higher_forms_without_the_electronic_search": {"r²SCAN": [{"eV_higher": 0.57, "net_spin_moment_mu_B": 0, "new_bonds_angstrom": {"Si8–O235": 1.64, "Si16–O235": 1.65}, "broken_bonds_angstrom": {"Si8–Si16": 2.98}}]}}, {"charge": "−1", "formation_energy_eV": {"HSE06": -0.93, "HISS": -0.94, "r²SCAN": -1.58}, "in_HSE06": {"net_spin_moment_mu_B": 1, "atoms": [{"atom": "O235", "bonds_angstrom": {"Si1": 1.65, "Hf224": 2.227, "Hf230": 2.305}, "bond_angles_degrees": [89.9, 99.3, 135.5], "iao_charge": -0.88}, {"atom": "Si16", "bonds_angstrom": {"Si8": 2.32, "Si22": 2.32, "Si19": 2.335}, "bond_angles_degrees": [97.9, 113.1, 122.7], "iao_charge": 0.01, "iao_charge_in_the_clean_stack": -0.11}, {"atom": "Si1", "bonds_angstrom": {"O119": 1.61, "O118": 1.617, "O235": 1.65, "Si9": 2.418}, "bond_angles_degrees": [97.0, 99.8, 107.4, 108.4, 120.2, 124.7], "iao_charge": 1.42, "iao_charge_in_the_clean_stack": 1.08}], "new_bonds_angstrom": {"Si1–O235": 1.65, "Hf224–O235": 2.23, "Hf230–O235": 2.31}, "broken_bonds_angstrom": {"Si1–Si16": 3.38}, "largest_move_of_a_host_atom_angstrom": {"within 5 Å": 1.02, "beyond": 0.68}, "hirshfeld_spins": {"Si16": 0.5}, "hyperfine_couplings_MHz": [{"atom": "Si16", "isotope": "Si-29", "isotropic": -355.3, "principal_values": [-486.6, -290.6, -288.7]}, {"atom": "Si31", "isotope": "Si-29", "isotropic": -52.9, "principal_values": [-62.2, -49.2, -47.3]}, {"atom": "O119", "isotope": "O-17", "isotropic": -39.3, "principal_values": [-51.6, -33.4, -33.0]}, {"atom": "Si8", "isotope": "Si-29", "isotropic": 12.7, "principal_values": [10.9, 13.0, 14.1]}], "localised_orbitals": [{"eV": 0.08, "spin": "up", "filling": 1.0, "share_on_the_near_atoms": 0.62, "largest_shares": {"Si16": 0.38}}], "included_correction_for_periodic_images_eV": 0.04, "near_atoms_angstrom": {"O119": [0.88, 0.16, -1.09], "Si16": [-0.91, -0.45, 1.12], "Si1": [0.53, 1.73, -1.03], "O118": [-0.99, 2.21, -0.77], "Si8": [-2.61, -1.29, -0.21], "Si19": [0.5, -1.82, 2.38], "Si9": [1.83, 2.36, 0.91], "H126": [-2.17, -1.68, -1.58], "Si22": [-2.2, 0.97, 2.43], "O122": [2.62, -1.63, -1.5], "O235": [0.94, 2.08, -2.59], "Hf230": [2.12, 0.11, -2.73], "Si6": [-1.99, 3.4, -0.27], "Si11": [1.94, -3.23, 1.2], "Si4": [3.4, -2.05, -0.13], "Si18": [3.21, 0.94, 2.23], "O234": [-0.79, 0.26, -3.96], "Hf224": [-0.1, 2.02, -4.55]}}, "change of HSE06's formation energy in a cell of twice the area, eV": -0.08, "higher_forms_without_the_electronic_search": {"r²SCAN": [{"eV_higher": 1.45, "net_spin_moment_mu_B": 1, "new_bonds_angstrom": {"Si11–O235": 1.76, "Si16–O235": 1.71}, "broken_bonds_angstrom": {"Si11–Si20": 2.73, "Si16–Si22": 2.81}}]}}, {"charge": "−2", "formation_energy_eV": {"HSE06": -0.79, "HISS": -0.58, "r²SCAN": -1.65}, "in_HSE06": {"net_spin_moment_mu_B": 0, "atoms": [{"atom": "O235", "bonds_angstrom": {"Si129": 1.598, "Hf230": 2.178, "Hf145": 2.367}, "bond_angles_degrees": [90.3, 121.5, 127.5], "iao_charge": -0.91}, {"atom": "Si129", "bonds_angstrom": {"O167": 1.587, "O235": 1.598, "O163": 1.609, "O161": 1.663}, "bond_angles_degrees": [103.6, 109.2, 109.3, 109.9, 110.1, 114.5], "iao_charge": 1.72, "iao_charge_in_the_clean_stack": 1.73}, {"atom": "O229", "bonds_angstrom": {"Hf224": 1.893, "Hf230": 1.944}, "bond_angles_degrees": [143.6], "iao_charge": -0.7, "iao_charge_in_the_clean_stack": -0.83}], "new_bonds_angstrom": {"Si129–O235": 1.6, "Hf145–O235": 2.37, "Hf230–O235": 2.18}, "broken_bonds_angstrom": {"Si129–O229": 2.81}, "largest_move_of_a_host_atom_angstrom": {"within 5 Å": 1.12, "beyond": 0.15}, "included_correction_for_periodic_images_eV": 0.24, "near_atoms_angstrom": {"Si1": [0.29, 1.24, -0.07], "Si16": [-0.93, -0.38, 1.11], "O119": [1.21, 0.56, -1.13], "O118": [-0.8, 2.31, -0.67], "Si8": [-2.67, -1.3, -0.18], "Si19": [0.45, -1.79, 2.41], "H126": [-2.2, -1.72, -1.53], "O122": [2.4, -1.66, -1.42], "Si9": [1.82, 2.36, 1.29], "Si22": [-2.28, 0.97, 2.46], "Hf230": [2.23, 0.16, -2.8], "Si4": [3.29, -2.04, -0.13], "Si6": [-1.95, 3.4, -0.23], "Si11": [1.88, -3.23, 1.24], "O229": [1.13, 1.6, -3.51], "Si18": [3.27, 0.92, 2.41], "O234": [-1.01, 0.17, -4.32], "Hf224": [-0.28, 1.98, -4.71], "O235": [3.12, 0.28, -4.79], "O161": [3.16, 2.84, -4.92], "Hf145": [5.24, -0.28, -3.89], "O163": [1.22, 1.54, -6.23], "Si129": [2.77, 1.47, -5.79], "O167": [3.7, 1.37, -7.07]}}, "change of HSE06's formation energy in a cell of twice the area, eV": -0.02, "higher_forms_without_the_electronic_search": {"r²SCAN": [{"eV_higher": 0.91, "net_spin_moment_mu_B": 0, "new_bonds_angstrom": {"Si1–O235": 1.68, "Hf224–O235": 2.16, "Hf230–O235": 2.33}, "broken_bonds_angstrom": {"Si1–Si16": 3.12}}, {"eV_higher": 2.36, "net_spin_moment_mu_B": 0, "new_bonds_angstrom": {"Si11–O235": 1.77, "Si16–O235": 1.72}, "broken_bonds_angstrom": {"Si11–Si20": 2.7, "Si16–Si22": 2.73}}]}}], "charges_tried_and_not_held": {"HSE06": {"+1": "a hole lay in the stack's own filled states, wholly or in part"}, "r²SCAN": {"+1": "a hole lay in the stack's own filled states, wholly or in part"}}, "agreement_of_the_functionals": {"formation_energies_of_one_sign": "3 of 3"}, "run_times": ["r²SCAN relaxation in our DFT code (234 atoms): 97 s on 16 vCPUs (AMD EPYC).", "search of the defect's forms with the learned potential PET-MAD, 2 runs (235 atoms): 285 to 401 s each on 16 vCPUs (Intel Xeon).", "r²SCAN single point with a search for lower states in our DFT code (234 atoms): 191 s on 16 vCPUs (AMD EPYC).", "r²SCAN rough single points on the proposed forms in our DFT code, 4 runs (235 atoms): 116 to 312 s each on 16 vCPUs (AMD EPYC 9755, Intel Xeon 6975P-C, Intel Xeon Platinum 8259CL).", "r²SCAN relaxation in our DFT code, 19 runs (234 to 235 atoms): 12 to 22 s each on one H100.", "relaxations with a learned potential, and not DFT, 6 runs (235 atoms): 7 to 19 s each on one shared H100.", "r²SCAN single point with a search for lower states in our DFT code, 6 runs (235 atoms): 15 to 17 s each on one H100.", "HSE06 relaxation in our DFT code (234 atoms): 419 s on 16 vCPUs (AMD EPYC).", "HSE06 single point with a search for lower states in our DFT code (234 atoms): 46 s on one H200.", "HSE06 relaxation in our DFT code, 7 runs (235 to 469 atoms): 17 to 91 s each on one H100.", "HSE06 single point with a search for lower states in our DFT code, 6 runs (235 atoms): 45 to 62 s each on one H100.", "HISS single point with a search for lower states in our DFT code, 4 runs (234 to 235 atoms): 65 to 94 s each on one H100.", "TASK single point with a search for lower states in our DFT code, 3 runs (235 atoms): 15 to 16 s each on one H100.", "TASK single point with a search for lower states in our DFT code (234 atoms): 209 s on 16 vCPUs (AMD EPYC).", "HSE06 relaxation in our DFT code (468 atoms): 43 s on one H200."]}